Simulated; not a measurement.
{"material": "amorphous Si₇₁Al₂₃B₆ oxide", "nominal_atomic_percent": {"Al": 8.06, "B": 2.1, "O": 64.97, "Si": 24.87}, "how_its_cells_were_made": "The learned potential PET-MAD-S 1.6 cooled 6 melts of about 100 atoms (starting temperature 4200 to 4500 K) at 120 K/ps, with its pressure corrected to DFT's, to 45% of their starting temperature, and then to 300 K in a few ps. VASP, in r²SCAN+rVV10 without spin, then relaxed each glass's atoms and volume at 0 K. Springs kept the hot anions from pairing. So fast a quench leaves more disorder than a real glass has, and the composition may really crystallise or unmix.", "cell": "Number 5 of 6. One cell's values scatter about the glass's.", "atoms_in_the_cell": {"Al": 8, "B": 2, "O": 63, "Si": 24}, "structure": {"method": "A learned potential's quench, last relaxed in r²SCAN+rVV10 by our DFT code.", "cubic_cell_side_angstrom": 11.145, "positions_angstrom": {"Al": [[3.77, 8.94, 7.76], [7.98, 2.6, 2.18], [4.1, 5.25, 10.75], [9.25, 0.11, 1.7], [0.77, 9.45, 7.8], [7.61, 9.59, 10.58], [10.47, 0.08, 10.05], [4.56, 5.6, 4.01]], "B": [[0.96, 9.27, 5.16], [7.04, 4.86, 9.53]], "O": [[3.34, 6.61, 2.73], [4.72, 0.11, 1.72], [2.99, 4.78, 0.85], [6.32, 10.69, 10.79], [4.07, 3.67, 9.81], [8.72, 2.92, 7.5], [10.03, 3.26, 9.81], [7.31, 3.43, 3.5], [3.06, 9.13, 1.56], [10.47, 5.22, 0.26], [10.07, 7.82, 0.65], [2.04, 8.14, 8.15], [11.14, 8.28, 5.22], [5.21, 7.76, 1.22], [10.65, 3.47, 4.13], [9.37, 1.63, 2.79], [1.69, 4.63, 3.09], [1.44, 9.65, 3.94], [1.3, 5.57, 8.09], [0.85, 10.5, 9.39], [5.52, 1.98, 0.08], [1.15, 6.66, 1.38], [9.3, 1.58, 5.37], [5.0, 8.05, 8.54], [6.77, 3.5, 9.47], [8.29, 5.23, 9.94], [7.34, 0.96, 1.65], [6.76, 2.51, 5.84], [10.17, 1.02, 8.48], [10.02, 0.78, 0.32], [8.48, 3.55, 0.85], [8.36, 9.59, 1.13], [7.26, 8.09, 9.87], [5.91, 5.98, 3.0], [7.97, 0.38, 7.15], [7.35, 7.12, 7.45], [10.83, 6.05, 3.89], [8.97, 6.9, 5.5], [6.52, 7.84, 5.15], [4.19, 6.69, 5.28], [10.19, 9.72, 7.46], [1.27, 4.73, 5.63], [4.9, 3.99, 4.55], [9.31, 8.08, 3.2], [4.34, 9.18, 6.17], [7.02, 5.16, 5.59], [3.25, 10.46, 8.42], [2.94, 11.09, 10.98], [4.62, 8.74, 3.63], [0.42, 0.99, 4.15], [8.89, 10.38, 9.52], [0.21, 3.22, 7.51], [1.42, 9.86, 6.27], [10.59, 10.43, 2.45], [2.23, 1.65, 9.17], [5.66, 5.35, 0.42], [2.81, 3.52, 7.41], [3.18, 6.35, 9.79], [0.6, 7.13, 9.99], [2.02, 0.31, 2.2], [7.71, 6.97, 1.38], [4.81, 1.86, 8.54], [6.09, 5.74, 9.11]], "Si": [[0.52, 4.72, 4.2], [6.48, 3.8, 4.82], [5.47, 2.68, 9.81], [10.26, 1.92, 4.12], [2.4, 0.05, 9.5], [10.08, 2.7, 8.33], [9.27, 4.28, 10.84], [5.98, 0.58, 0.8], [4.91, 8.13, 5.13], [3.37, 2.64, 8.62], [1.39, 4.28, 7.15], [0.81, 10.9, 3.14], [11.13, 6.68, 0.27], [2.24, 5.62, 1.94], [9.17, 10.83, 7.95], [6.4, 7.33, 8.75], [8.1, 1.87, 6.41], [7.42, 6.72, 5.9], [3.21, 10.74, 1.38], [8.85, 8.08, 1.66], [10.06, 7.37, 4.44], [1.86, 6.75, 9.04], [6.18, 6.44, 1.5], [4.06, 8.1, 2.29]]}}, "density": {"method": "The volume that VASP's r²SCAN+rVV10 gave after the learned potential's quench.", "known_error": "It was 4% from the measured density (root mean square) in 45 oxide glasses and dense films.", "g_per_cm3": 2.3}, "thermal_conductivity": {"method": "Calculated by the harmonic theory of Allen and Feldman, in r²SCAN+rVV10 without spin, by our plane-wave PAW DFT code. That relaxed the cell's atoms again at its volume, to 0.003 eV/Å, and found its force constants by perturbation theory, at 500 eV and Γ. They were interpolated to 4×4×4 wavevectors, with the long-ranged forces of the Born charges. A mode's diffusivity sums its couplings to the others by the heat flux, and we gave that sum's delta function a Gaussian's standard deviation of 1.6 meV, which is four spacings of the lower half of the modes. The modes have Bose–Einstein statistics, and the structure is frozen at every temperature. Anharmonicity, the long free paths of sound waves, any electrons' heat and a film's interfaces are left out.", "known_error": "It usually reads low, and it failed its check on films. For about 55 bulk oxide glasses at room temperature, it gave a median 0.8 of the measured value, and 0.65 to 1.1 for eight in ten. About a quarter of those were measured as diffusivities, which we multiplied by our own heat capacities. For 19 oxide and nitride films the median was 0.8 too, but that range was 0.5 to 1.6, and it predicted the changes between one laboratory's films no better than assuming none. In–Zn and In–Ga–Zn oxides read 0.45 to 0.75, and no oxide of Hf or Zr could be checked. Other temperatures are nearly unchecked, and the cold values can be much lower still, as Si₃N₄'s was at 100 K.", "at_300_k_w_per_m_k": 0.942, "along_x_y_and_z_at_300_k_w_per_m_k": [0.948, 0.856, 1.02], "by_temperature_w_per_m_k": {"100 K": 0.475, "150 K": 0.656, "200 K": 0.783, "250 K": 0.874, "300 K": 0.942, "400 K": 1.03, "500 K": 1.09, "600 K": 1.13}}, "dielectric_response": {"method": "Perturbation theory in r²SCAN+rVV10 by our DFT code, on a shifted 2×2×2 mesh, with the ions' part from the harmonic modes at Γ. One soft mode can dominate that part in a cell.", "known_error": "These weren't themselves checked against measurements. In 356 oxide cells both constants were a median 2% above those of a method in VASP, whose static constant erred by about 25% against measured oxides. That one was 1.6 to 1.8 times too high for five of nine films with much La or Zr, and only 0.4 to 0.6 of the four highest measured constants, those of Nb₂O₅, SrTa₂O₆, LaLuO₃ and a bismuth borate.", "electronic_dielectric_constant": 2.23, "static_dielectric_constant": 4.41, "mean_born_charges_e": {"Al": 2.68, "B": 2.2, "O": -1.62, "Si": 3.18}}, "run_times": ["r²SCAN+rVV10 relaxation, perturbation theory with a field and Allen–Feldman sums in our DFT code (97 atoms): 371 s on 16 vCPUs (AMD EPYC)."]}